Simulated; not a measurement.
{"formula": "Bi2AsS2", "space_group": "C2/m", "property": "Seebeck coefficient against doping and temperature", "of": {"carriers": "electrons"}, "method": {"name": "Boltzmann equation at a constant relaxation time, on HSE06's bands with spin–orbit coupling, as our own script fitted them to its levels and r²SCAN's", "program": "The DFT code and BoltzTraP2 26.3.1", "known_error": "In our tests on five undoped semimetals at 300 K, it had the wrong sign in two, and missed the measured coefficients by 8 to 79 μV/K, while it gave another, Fe₂VAl, a false gap of about 1 eV. In later tests with the DFT code on ScAs and WSi₂, whose bands overlap by over 1 eV, it had the right signs, and missed their small coefficients by up to 7 μV/K. In our tests on 16 doped crystals with gaps under 1 eV in r²SCAN, it missed 66 measured coefficients by 20 μV/K in the median, and nine in ten by under 70. Our checks add no k-points between the lines that a note describes, so a value can occasionally be off by several times what they show, above all where many bands cross near an edge, as in a supercell."}, "notes": ["Each mass is that of one parabolic band with as many electrons and the same conductivity or Seebeck coefficient. Those are of the electrons alone, and count the undoped crystal's own among them.", "The values without an axis are for grains of all orientations side by side. In so low a symmetry the axes are the conductivity's principal ones, which are found anew at each doping and temperature.", "While one sign of carrier conducts, the coefficient depends on how the relaxation time changes with energy, and not on its length. The second set of values has scattering in proportion to the density of states, which in doped crystals missed measurements by more, nearly always falling short, and sometimes had the wrong sign.", "Doping only moves the Fermi level in the static crystal's bands, which is crude at 10²¹ per cm³. Phonon drag and polarons are left out, and whether the crystal can be so doped or so heated isn't calculated.", "The remaining notes are on the crystal's structure and ground state.", "Without spin–orbit coupling, the gap in r²SCAN+rVV10 of a compound of Pb, Bi or Po can be far wider than the real one, as it is in PbTe and Bi₂Te₃.", "With spin–orbit coupling a gap in r²SCAN+rVV10 is usually too narrow, so it needn't be nearer the real one than the gap without."], "caution": "Some of these results are doubtful; see the notes after them.", "values": {"net_doping_per_cm3": [1e+18, 1e+19, 1e+20, 1e+21], "seebeck_coefficient_microvolt_per_K": {"300 K": [-174, -227, -87, -27], "600 K": [-28, -149, -146, -52], "900 K": [-36, -79, -174, -76]}, "seebeck_coefficient_with_scattering_by_density_of_states_microvolt_per_K": {"300 K": [-27, -172, -44, -15], "600 K": [71, -22, -91, -22], "900 K": [48, 25, -93, -30]}, "seebeck_coefficient_by_axis_microvolt_per_K": {"best conducting": {"300 K": [-256, -246, -99, -26], "600 K": [-136, -226, -160, -49], "900 K": [-143, -176, -195, -71]}, "second": {"300 K": [-37, -209, -60, -31], "600 K": [118, -2, -111, -66], "900 K": [119, 89, -107, -97]}, "third": {"300 K": [-191, -189, -56, -40], "600 K": [-39, -129, -108, -75], "900 K": [-38, -70, -138, -100]}}, "conductivity_over_relaxation_time_1e18_per_ohm_m_s": {"300 K": [0.16, 0.85, 7.6, 51], "600 K": [1.1, 1.3, 7.1, 51], "900 K": [2.8, 2.9, 7.0, 51]}, "conductivity_over_relaxation_time_by_axis_1e18_per_ohm_m_s": {"best conducting": {"300 K": [0.24, 1.4, 16, 130], "600 K": [1.7, 2.4, 15, 120], "900 K": [4.5, 5.0, 15, 120]}, "second": {"300 K": [0.16, 0.65, 4.5, 18], "600 K": [1.3, 1.2, 3.9, 19], "900 K": [3.1, 2.8, 3.8, 21]}, "third": {"300 K": [0.084, 0.44, 2.3, 9.1], "600 K": [0.41, 0.49, 2.1, 9.8], "900 K": [0.82, 0.85, 1.9, 10]}}, "undoped_seebeck_coefficient_microvolt_per_K": {"300 K": 18, "600 K": -12, "900 K": -31}, "undoped_seebeck_coefficient_with_scattering_by_density_of_states_microvolt_per_K": {"300 K": 134, "600 K": 80, "900 K": 51}, "undoped_seebeck_coefficient_by_axis_microvolt_per_K": {"best conducting": {"300 K": -90, "600 K": -120, "900 K": -138}, "second": {"300 K": 157, "600 K": 129, "900 K": 122}, "third": {"300 K": -33, "600 K": -25, "900 K": -34}}, "undoped_conductivity_over_relaxation_time_1e18_per_ohm_m_s": {"300 K": 0.14, "600 K": 1.1, "900 K": 2.8}, "undoped_conductivity_over_relaxation_time_by_axis_1e18_per_ohm_m_s": {"best conducting": {"300 K": 0.19, "600 K": 1.7, "900 K": 4.4}, "second": {"300 K": 0.17, "600 K": 1.3, "900 K": 3.1}, "third": {"300 K": 0.069, "600 K": 0.41, "900 K": 0.82}}, "undoped_carriers_of_each_sign_per_cm3": {"300 K": 7.4e+17, "600 K": 6.8e+18, "900 K": 2e+19}, "fermi_level_above_the_conduction_band_bottom_eV": {"300 K": [-0.05, 0.0, 0.12, 0.46], "600 K": [-0.08, -0.04, 0.1, 0.46], "900 K": [-0.09, -0.07, 0.06, 0.44]}, "conductivity_mass_in_electron_masses": {"300 K": [0.33, 0.34, 0.37, 0.55], "600 K": [0.37, 0.37, 0.4, 0.55], "900 K": [0.41, 0.41, 0.43, 0.55]}, "seebeck_mass_in_electron_masses": {"300 K": [0.57, 0.58, 0.66, 0.9], "600 K": [0.62, 0.63, 0.65, 0.88], "900 K": [0.65, 0.66, 0.67, 0.88]}, "highest_power_factor_over_relaxation_time_1e10_W_per_m_K2_s": {"300 K": 5.8, "600 K": 15, "900 K": 30}, "doping_at_that_power_factor_per_cm3": {"300 K": 5e+19, "600 K": 1e+20, "900 K": 1e+21}, "seebeck_coefficient_at_that_power_factor_microvolt_per_K": {"300 K": -119, "600 K": -135, "900 K": -76}, "with_a_coefficient_of_at_least_100_microvolt_per_K": {"highest_power_factor_over_relaxation_time_1e10_W_per_m_K2_s": {"900 K": 27}, "doping_at_that_power_factor_per_cm3": {"900 K": 5e+20}, "seebeck_coefficient_at_that_power_factor_microvolt_per_K": {"900 K": -100}}, "gap_of_these_bands_eV": 0.12}, "structure": {"cell": {"a": 10.841, "b": 4.057, "c": 12.699, "beta": 112.94}, "sites": [["Bi", "4i", 0.087, 0, 0.3975], ["Bi", "4i", 0.2736, 0, 0.8331], ["As", "4i", 0.1152, 0, 0.0088], ["S", "4i", 0.3317, 0, 0.4211], ["S", "4i", 0.4737, 0, 0.7634]], "relaxed_in": "r²SCAN+rVV10", "starting_structure": "a calculated one, made by putting other elements into a structure from the Materials Project or the Crystallography Open Database and relaxing it with the learned potential PET-OMat"}, "ground_state": {"method": "r²SCAN+rVV10", "program": "dft", "energy_above_hull_meV_per_atom": 15, "magnetic_order": "none"}, "notes_on_the_results": {"notes": ["The bands are r²SCAN's, corrected by a fit to HSE06's own levels at 51 k-points. Near the edges the fit misses a point that is left out of it by about 8 meV, on average.", "The bands have a gap of 0.12 eV, against a gap of 0.06 eV in r²SCAN with spin–orbit coupling. A narrow gap or an overlap can change much with the method, and these results with it.", "Within 0.3 eV of their bottom, the conduction bands have minima at a point near k = (0.94, 0, −0.86) (2 valleys). Here k is in the reciprocal axes of the conventional cell. Valleys with a barrier of under 15 meV between them count as one. Where two bands cross, the interpolation can make the crossing look like a valley.", "The sums count the calculated bands' states within 1.2 eV of the band edges, with BoltzTraP2's limit on the Fermi function's argument (fd._FD_XMAX) set to 60. For the second set, our script finds the mean squared velocity at each energy in bins of 0.005 meV, on up to eight randomly shifted k-meshes.", "BoltzTraP2 interpolated the bands from 899 k-points that symmetry leaves distinct, and misses further points near the edges by about 1 meV. The crystal's lattice planes lie up to 11.7 Å apart, so each k-point near a band edge was put on a line of 12 across the zone, at right angles to those planes. As a check, the sums were repeated with lines of half as many, and with a Fourier series that is smoother from one line to the next, and on a coarser mesh of the interpolated bands, each time with other random shifts. That changes the given tables of Seebeck coefficients and conductivities by 2% or less, with a coefficient's size taken as at least 86 μV/K and at most 500.", "The undoped crystal's own electrons and holes change the coefficient by 10 μV/K or more up to 10¹⁸ per cm³ at 300 K, up to 10¹⁹ at 600 K and up to 10²⁰ at 900 K, and the second set's often at heavier doping and lower temperature too. Those values hang on the gap, and on giving electrons and holes the same relaxation time.", "The undoped values hang on the gap, and the coefficient above all on the assumption that electrons and holes have the same relaxation time. At 600 and 900 K the two sets disagree even in its sign, so the bands alone don't settle it.", "The highest power factor is sought among the dopings of 10¹⁷ to 10²¹ per cm³ that give the coefficient the carriers' own sign, and leave the Fermi level within 0.5 eV of the gap. At 900 K it is still rising at one of those limits. At 900 K its coefficient is under 100 μV/K in size, so the carriers' own conduction of heat would leave a poor thermoelectric."]}, "run_times": {"this_property": ["r²SCAN single point, 2 runs (10 atoms): 8 s (36 k-points) and 12 s (180 k-points) on 4 vCPUs (Intel Xeon).", "r²SCAN single point with band energies, 2 runs (10 atoms, 108 k-points): 22 s (bands at 145 k-points) and 22 s (bands at 39 k-points) on 4 vCPUs.", "r²SCAN+SOC single point with band energies, 13 runs (10 atoms, 100 k-points): from 15 s (bands at 9 k-points) to 2.0 min (bands at 115 k-points) on 16 vCPUs, summing to 10 min.", "Gaussian-process model of a hybrid's correction to the bands, 4 runs: 1 s each on 4 vCPUs, summing to 4 s.", "HSE06+SOC single point with band energies, 2 runs (10 atoms, 25 k-points, light settings): 2.5 min (bands at 12 k-points) and 2.8 min (bands at 18 k-points) on 16 vCPUs (AMD EPYC).", "HSE06+SOC single point with band energies (10 atoms, 25 k-points, bands at 12 k-points, light settings): 98 s on 16 vCPUs (AMD EPYC).", "BoltzTraP2, band interpolation and Boltzmann transport, 4 runs (10 atoms, 6 bands): from 25 s to 1.9 min (both of those: 899 irreducible k-points) on 4 vCPUs (AMD EPYC), summing to 4.4 min.", "BoltzTraP2, band interpolation and search for valleys (10 atoms, 6 bands, 443 irreducible k-points): 33 s on 4 vCPUs (AMD EPYC).", "Together these used 5.0 vCPU-hours."]}}